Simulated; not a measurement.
{"formula": "AgSnVO5", "space_group": "C2/c", "property": "band gap under pressure", "method": {"name": "r²SCAN, from cells of slightly less and more volume with the shape and atoms relaxed, at 0 K", "program": "dft", "known_error": "In our tests of r²SCAN on nine mostly stiff crystals without moments, the gap's dE/d ln V was on average 1.0 eV from the measured one and its dE/dP 7 meV per GPa, though a soft crystal's error per GPa can be many times that."}, "notes": ["The slopes leave out spin–orbit coupling, which can change them.", "The remaining notes are on the crystal's structure and ground state.", "r²SCAN puts Cu's and Ag's filled d levels too high, so such a compound's gap is typically 0.8 to 1.5 eV too narrow, and can close."], "caution": "Some of these results are doubtful; see the notes after them.", "values": {"gap_slope_with_pressure_meV_per_GPa": -49.3, "gap_slope_with_log_volume_eV": 2.87, "least_direct_gap_slope_with_log_volume_eV": 3.79, "hydrostatic_bulk_modulus_GPa": 58.3}, "structure": {"cell": {"a": 7.106, "b": 9.016, "c": 7.356, "beta": 113.69}, "sites": [["Ag", "4e", 0, 0.3307, 0.25], ["Sn", "4a", 0, 0, 0], ["V", "4e", 0, 0.6734, 0.25], ["O", "4e", 0, 0.0801, 0.25], ["O", "8f", 0.0937, 0.2123, 0.6206], ["O", "8f", 0.1925, 0.4366, 0.9112]], "relaxed_in": "r²SCAN", "starting_structure": "a calculated one from the Alexandria database"}, "ground_state": {"method": "r²SCAN", "program": "dft", "energy_above_hull_meV_per_atom": 33, "band_gap_eV": 1.62, "band_gap_with_spin_orbit_eV": 1.58, "magnetic_order": "none"}, "notes_on_the_results": {"notes": ["With 2% less and more volume (steps of 0.02 in ln V), and the shape and atoms relaxed, the pressure changes by +1.24 and −1.09 GPa, which is a bulk modulus of 58.3 GPa. Each 1% of volume changes a by 0.83%, b by 0.01% and c by 0.36%, and the angles too.", "The r²SCAN gap changes by −61 meV when squeezed and by +54 meV when stretched, so dE/d ln V is 2.87 eV and dE/dP is −49.3 meV per GPa.", "The least direct gap changes by −81 meV when squeezed and by +71 meV when stretched, so its dE/d ln V is 3.79 eV and its dE/dP is −65.0 meV per GPa.", "Its elastic constants didn't settle whether the structure is mechanically stable, and these results are for it with its symmetry kept."]}, "run_times": {"this_property": ["r²SCAN relaxation in a fixed cell, 7 runs (16 atoms, 175 k-points): from 10 s (1 step) to 24 s (5 steps) on 16 vCPUs (AMD EPYC), summing to 2.2 min.", "r²SCAN single point with band energies, 3 runs (16 atoms, 45 k-points): from 7 s (bands at 60 k-points) to 8 s (bands at 61 k-points) on 16 vCPUs (AMD EPYC), summing to 22 s.", "Together these used 41 vCPU-minutes."]}}